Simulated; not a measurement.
{"formula": "CdF2", "space_group": "Fm-3m", "property": "the optical frequencies, with the atoms that move in each", "method": {"name": "lattice dynamics at Γ, starting from the crystal as relaxed in PBE", "program": "our DFT code", "run_in": "PBE", "as_run": ["Our DFT code calculated the vibrations at Γ by perturbation theory in PBE, for the relaxed crystal."], "in_general": "The harmonic frequencies at the zone centre of the primitive cell are calculated in the ground state's own method and magnetic order, for a metal or an insulator. They leave out the longitudinal shift, anharmonicity and the rest of the zone, so they can't show that a crystal is stable. Against 15 or more crystals' measurements, r²SCAN's and HSE06's highest frequency was typically 2 or 3% off, more if soft. Our DFT code gives the force constants, or VASP the forces on displaced atoms, from which our own scripts take them. The scripts impose the crystal's symmetry and the acoustic sum rule, and find the modes."}, "notes": ["Our DFT code calculated the vibrations at Γ by perturbation theory in PBE, for the relaxed crystal."], "structure": {"cell": {"a": 5.481}, "sites": [["Cd", "4a", 0, 0, 0], ["F", "8c", 0.25, 0.25, 0.25]], "relaxed_in": "PBE", "starting_structure": "a measured one from the Crystallography Open Database"}, "values": {"lowest_optical_vibration_at_Γ_in_cm⁻¹": 193, "highest_vibration_at_Γ_without_the_longitudinal_shift_in_cm⁻¹": 285}, "notes_on_the_results": {"notes": ["Optical vibrations at Γ in cm⁻¹, each with the element that has the largest share of its kinetic energy: 193 (×3, 75% F), 285 (×3, 100% F). In a polar crystal these are the transverse frequencies.", "Each element's frequency in cm⁻¹, if one of its atoms moved in every primitive cell, all in step, with the other atoms held, as a root mean square over sites and directions: Cd 97 and F 234. That leaves out the forces between an atom and its own copies, the nearest 3.9 Å away, so an atom that moved alone could be far faster. The root mean square of all the frequencies at Γ, with the three acoustic ones as zero, is 199 cm⁻¹."]}, "run_times": {"this_calculation": ["Our DFT code, PBE DFPT Γ-point phonons with their ground state (3 atoms, 6×6×6 k-mesh): 6 s on 4 vCPUs (Intel Xeon)."]}}